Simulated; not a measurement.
{"step": "CH3C(C)CHCCH2* → CH3C(C)CH* + CH2C*", "face": "Ru(0001)", "about": "Part of a network of reactions for the thermal atomic layer deposition of Ru on itself. The slab was cut from the crystal at rev-vdW-DF2's lattice (a = 2.711, c = 4.276 Å), and is 6.4 Å thick, with its lowest 50% of atoms held. In rev-vdW-DF2's tests of this slab with Cl, CO and an adatom, a finer k-mesh than the energies' moved an energy of adsorption by up to 0.01 eV (0.5%), a wider cell (where the site was the same) by 0.01 eV (0.6%), and more held layers by 0.07 eV (3.3%), where the percentages are of those energies' mean size.", "method": "Plane-wave PAW DFT in our DFT code. rev-vdW-DF2 made the structures and vibrations, from starts that learned potentials proposed, and r²SCAN+rVV10, optB88-vdW and RPBE are single points on those structures. optB88-vdW is close kin to rev-vdW-DF2, so their agreement shows little, and RPBE has no dispersion, so it binds large fragments too weakly. A star marks what is adsorbed. Each fragment is alone in its cell on a clean face, where a film that grows is crowded and rough. Energies are electronic, with no zero-point energy unless they say so. The slab is Ru64, with its lowest 32 atoms held, in a cell of 1.02 nm² by 25 Å, with a dipole correction. Its k-mesh is 2×2 shifted for structures and 3×3 shifted for energies, which are extrapolated from a Gaussian smearing of 0.2 eV. Each energy had a search for lower electronic states. rev-vdW-DF2's also tested for a magnet, and the other methods have spin only where it found one. Wavenumbers are with the slab held still, so by the reduced mass the stretch of a bond to one of its atoms is too low, by up to about half where that atom is much the lighter. Reactants and products are each at their lowest found, and apart, from runs that aren't among those timed here. Atoms count as bonded within 1.22 times the sum of their covalent radii plus 0.1 Å, and hollows of different stacking aren't told apart.", "search": "The learned potential PET-MAD began 18 scans and 40 guesses with the bonds half made, and refined the lowest, which it also tried at 24 other places. Another learned potential climbed from 32 copies of the lowest tops. DFT tried 1 of the lowest paths, and a lower one may exist. Moves between sites and conformers are taken to be faster than the step. One calculator jumped between all these structures, which is the likely cause of any warning on its trajectory's energy.", "known_errors": ["Against 15 barriers of small molecules on Ru, Rh, Ir and NiAl, derived from measurements (three are those of functionals that match molecular beams, one of them RPBE), the mean absolute error was 0.41 eV (46% of the mean size) in rev-vdW-DF2, 0.50 (55%) in r²SCAN+rVV10, 0.35 (39%) in optB88-vdW and 0.16 (18%) in RPBE. On average rev-vdW-DF2 put the 7 from the gas 0.56 eV (77%) too low, the 5 splittings on the surface 0.29 eV (31%) too low and the 3 recombinations 0.28 eV (22%) too high. In rev-vdW-DF2, 29 differences between them of over 0.2 eV (0.87 on average) were 58% off, and 86% had the right sign. So rev-vdW-DF2 missed our pass mark (0.2 eV and 25%, with differences under 50% off and 85% right in sign). RPBE met it. Trends between faces are barely tested. No measured case had a halogen, a precursor or a large ligand, or was on Mo or a silicide.", "A random 162 steps were searched again on PET-MAD alone, about three times as hard and from another seed. In rev-vdW-DF2 its top was over 0.1 eV lower (about 14% of a typical barrier) in 24, and that much higher in 11. Only 10 of the lower ones were converged saddles that lead to the products, and those were at most 0.5 eV lower.", "As a test of the program alone, VASP made r²SCAN+rVV10 single points on the same structures for 1099 steps of smaller fragments without spin. Its barriers differed from our DFT code's by a mean 0.004 eV (0.6% of their mean size), and by at most 0.03."], "outcome": "The top is a saddle that was converged on DFT's forces, with a negative curvature along its mode. DFT relaxations from its two sides gave the structures before and after it. Those could stop at 0.05 eV/Å, so either may be a shelf and no true minimum.", "top_above_the_reactants_eV": {"rev-vdW-DF2": 0.68, "r²SCAN+rVV10": 0.67, "optB88-vdW": 0.72, "RPBE": 0.67, "range": "0.05 eV, 7% of their mean size (0.05 eV without RPBE)"}, "reaction_energy_eV": {"rev-vdW-DF2": -0.15, "r²SCAN+rVV10": -0.27, "optB88-vdW": -0.14, "RPBE": -0.21, "range": "0.13 eV, 68% of their mean size (0.13 eV without RPBE)", "signs": "agree"}, "rates": {"about": "By transition-state theory, at kT/h over the highest in free energy of the top and the two sides, with no tunnelling, diffusion or count of equivalent paths. Where two fragments meet, a constant is per site, and is to be multiplied by both coverages. The adsorbate's atoms vibrate harmonically on a rigid slab, with imaginary modes and those under 50 cm⁻¹ raised to that, which understates the entropy of what is loosely bound.", "°C": [200, 300, 400], "forward": {"rev-vdW-DF2_zero_point_change_to_the_top_eV": -0.06, "rev-vdW-DF2_prefactor_over_the_top_at_300_°C_per_s": "9.6e+12", "log10_rate_constant_per_s": {"rev-vdW-DF2": [6.3, 7.5, 8.4], "r²SCAN+rVV10": [6.3, 7.6, 8.4], "optB88-vdW": [5.8, 7.1, 8.1], "RPBE": [6.3, 7.6, 8.4], "range": [0.5, 0.5, 0.3], "range_without_RPBE": [0.5, 0.5, 0.3]}}, "backward": {"rev-vdW-DF2_zero_point_change_to_the_top_eV": 0.0, "rev-vdW-DF2_prefactor_over_the_top_at_300_°C_per_s": "4.8e+12", "log10_rate_constant_per_s": {"rev-vdW-DF2": [3.8, 5.4, 6.5], "r²SCAN+rVV10": [2.6, 4.4, 5.6], "optB88-vdW": [3.5, 5.1, 6.2], "RPBE": [3.3, 4.9, 6.1], "range": [1.2, 1.0, 0.9], "range_without_RPBE": [1.2, 1.0, 0.9]}}}, "in_rev-vdW-DF2": {"apart": {"CH3C(C)CHCCH2*": "C to 3 Ru (×2); C to 1 Ru (×3)", "CH2C*": "C to 3 Ru; C to 1 Ru", "CH3C(C)CH*": "C to 3 Ru; C to 1 Ru; C to 2 Ru"}, "along_the_path": {"before": {"eV_against_the_top_on_the_structures_mesh": -0.68, "parting_C7–C9_Å": 1.44, "bonded": "C to 3 Ru (×2); C to 1 Ru (×3)"}, "top": {"eV_against_the_top_on_the_structures_mesh": 0.0, "parting_C7–C9_Å": 1.89, "bonded": "C to 3 Ru (×2); C to 1 Ru (×2); C to 2 Ru"}, "after": {"eV_against_the_top_on_the_structures_mesh": -0.6, "parting_C7–C9_Å": 2.66, "bonded": "C to 3 Ru (×3); C to 1 Ru (×2)"}}, "at_the_top": {"bonds_to_the_slab_Å": {"C1–Ru(s)": [1.98, 2.0, 2.11], "C2–Ru(s)": [2.23], "C7–Ru(s)": [2.13, 2.43], "C9–Ru(s)": [2.03, 2.06, 2.17], "C10–Ru(s)": [2.26]}, "own_bonds_Å": {"C1–C2": 1.44, "C2–C3": 1.5, "C2–C7": 1.44, "C7–C9": 1.89, "C9–C10": 1.42}, "bader_charge_e": -1.0, "bader_charges_e": {"C1": -0.49, "C2": -0.04, "C3": 0.04, "C7": -0.22, "C9": -0.38, "C10": -0.12}, "work_function_eV": {"clean": 5.3, "with_it": 4.49}, "d_band_centre_of_the_bonded_atoms_when_clean_eV": -1.46, "largest_move_of_a_slab_atom_Å": 0.13, "wavenumbers_cm-1": "406i 116 145 161 174 236 309 332 358 399 448 490 528 572 625 634 829 850 898 972 976 1002 1074 1226 1242 1307 1349 1405 1422 1424 2926 2989 2992 2994 3024 3072", "structure_Å": "C1 0.00 0.00 1.28; C2 0.35 1.06 2.19; C3 -0.49 1.46 3.37; H4 -1.54 1.23 3.18; H5 -0.39 2.54 3.58; H6 -0.17 0.90 4.26; C7 1.63 1.64 1.90; H8 2.00 2.39 2.63; C9 2.64 0.12 1.43; C10 3.65 -0.41 2.26; H11 3.52 -1.39 2.72; H12 4.31 0.28 2.81; Ru(s) -1.41 -0.73 0.10; Ru(s) 1.41 -0.76 0.08; Ru(s) 0.02 1.75 0.09; Ru(s) 2.74 1.69 0.09; Ru(s) 4.11 -0.69 0.07"}}, "run_times": ["a search for a fragment's poses with the learned potential PET-MAD (76 atoms): 170 s on 16 vCPUs (AMD EPYC).", "a search for a step's saddles with the learned potential PET-MAD (76 atoms): 592 s on 16 vCPUs (AMD EPYC).", "rev-vdW-DF2 search for a saddle and its ends in our DFT code, with the learned potential PET-MAD choosing the steps (76 atoms): 264 s on 16 vCPUs (AMD EPYC).", "rev-vdW-DF2 relaxation of a slab in our DFT code (64 atoms): 29 s on 16 vCPUs (AMD EPYC).", "rev-vdW-DF2 single point on a slab in our DFT code, with a search for lower electronic states, 3 runs (64 to 76 atoms): 18 to 319 s each on 16 vCPUs (AMD EPYC).", "r²SCAN+rVV10 single point on a slab in our DFT code, with a search for lower electronic states, 2 runs (64 to 76 atoms): 115 to 181 s each on 16 vCPUs (AMD EPYC).", "optB88-vdW single point on a slab in our DFT code, with a search for lower electronic states, 2 runs (64 to 76 atoms): 35 to 49 s each on 16 vCPUs (AMD EPYC).", "RPBE single point on a slab in our DFT code, with a search for lower electronic states, 2 runs (64 to 76 atoms): 31 to 38 s each on 16 vCPUs (AMD EPYC).", "searches for saddles and their ends with a learned potential, and not DFT (76 atoms): 17 s on one shared H100.", "rev-vdW-DF2 force constants of an adsorbate by finite differences in our DFT code, 2 runs (76 atoms): 460 to 551 s each on 16 vCPUs (AMD EPYC)."]}